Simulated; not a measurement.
{"formula": "C16H12FNO5S", "space_group": "P-1", "property": "Bader charges", "method": {"name": "r²SCAN+rVV10, with Bader's analysis of the density", "program": "our DFT code", "known_error": "In our tests on over 100 crystals, our DFT code's and VASP's mean charges of an element differed by 0.01 e in the median, and by about 0.3 e at most, in perchlorates, where our DFT code's match a calculation with all the electrons."}, "notes": ["Sites are numbered by element in the order of the structure's list, and are given only where an element's atoms differ by 0.05 e or more.", "A Bader charge is not an oxidation state: in a salt it's usually smaller, and in an alloy it also counts how the atoms share the space.", "Our own script averages the atoms' charges, and gives any maximum of the density on a bond between two like atoms of a non-metal or metalloid to those atoms.", "The remaining notes are on the crystal's structure and ground state.", "In a crystal of molecules, the gap in r²SCAN+rVV10 was typically 35 to 45% narrower than by G₀W₀ in our tests."], "caution": "The crystal's structure or ground state is in some doubt; see the notes after the results.", "structure": {"cell": {"a": 7.941, "b": 8.875, "c": 11.246, "alpha": 91.39, "beta": 71.61, "gamma": 80.84}, "sites": [["C", "2i", 0.0593, 0.2587, 0.3914], ["C", "2i", -0.0232, 0.3565, 0.862], ["C", "2i", 0.0452, 0.4383, 0.7577], ["C", "2i", 0.194, 0.6873, 0.1155], ["C", "2i", 0.1636, 0.1192, 0.4246], ["C", "2i", 0.0784, 0.3195, 0.9421], ["C", "2i", 0.2045, 0.9809, 0.3517], ["C", "2i", 0.2117, 0.1256, 0.5334], ["C", "2i", 0.2104, 0.4844, 0.7328], ["C", "2i", 0.2888, 0.8493, 0.3884], ["C", "2i", 0.244, 0.3657, 0.9175], ["C", "2i", 0.2572, 0.9507, 0.7839], ["C", "2i", 0.2931, 0.9948, 0.5712], ["C", "2i", 0.3303, 0.8574, 0.4984], ["C", "2i", 0.3088, 0.4486, 0.8143], ["C", "2i", 0.3473, 0.9627, 0.8807], ["H", "2i", 0.0047, 0.7704, 0.6769], ["H", "2i", 0.0416, 0.6777, 0.5256], ["H", "2i", 0.0251, 0.2564, 0.023], ["H", "2i", 0.168, 0.9751, 0.2668], ["H", "2i", 0.1871, 0.2324, 0.5893], ["H", "2i", 0.2634, 0.5429, 0.6493], ["H", "2i", 0.3223, 0.7408, 0.3329], ["H", "2i", 0.2466, -0.0182, 0.9737], ["H", "2i", 0.3236, 0.3377, 0.9788], ["H", "2i", 0.4354, 0.8532, 0.8767], ["H", "2i", 0.4381, 0.4847, 0.7964], ["H", "2i", 0.5707, -0.0521, 0.1368], ["O", "2i", -0.0473, 0.4561, 0.6711], ["O", "2i", 0.1211, 0.8995, 0.796], ["O", "2i", 0.2982, 0.3449, 0.1935], ["O", "2i", 0.2868, 0.4423, 0.4054], ["O", "2i", 0.3512, 1.0046, 0.6746], ["N", "2i", 0.3332, 0.7229, 0.0981], ["S", "2i", 0.1983, 0.3933, 0.3224], ["F", "2i", 0.4104, 0.7316, 0.5362]], "relaxed_in": "r²SCAN+rVV10", "starting_structure": "a measured one from the Crystallography Open Database"}, "values": {"mean_charges_e": {"C": 0.25, "H": 0.1, "O": -1.28, "N": -1.26, "S": 3.16, "F": -0.68}, "charges_of_unlike_sites_e": {"C1": -0.15, "C2": 0.1, "C3": 0.45, "C4": 0.94, "C5": 0.01, "C6": -0.01, "C7": 0.0, "C8": 0.02, "C9": 0.01, "C10": 0.02, "C11": -0.01, "C12": 1.59, "C13": 0.5, "C14": 0.52, "C15": -0.02, "C16": -0.03, "H1": 0.13, "H2": 0.11, "H3": 0.11, "H4": 0.09, "H5": 0.09, "H6": 0.12, "H7": 0.1, "H8": 0.06, "H9": 0.13, "H10": 0.11, "H11": 0.1, "H12": 0.07, "O1": -1.25, "O2": -1.25, "O3": -1.37, "O4": -1.36, "O5": -1.17}, "mean_basin_volumes_Å3": {"C": 9.8, "H": 6.2, "O": 16.9, "N": 22.5, "S": 5.7, "F": 16.0}}, "ground_state": {"method": "r²SCAN+rVV10", "program": "our DFT code", "energy_above_hull_meV_per_atom": 297, "magnetic_order": "none"}, "notes_on_the_results": {"notes": ["The basins leave out 3% of the cell, where the density is under 0.001 electrons per bohr³.", "The remaining notes are on the crystal's structure and ground state.", "The crystal's relaxation moved far from the starting structure.", "Its volume ends 5% smaller than in the measured structure from which it began. The calculation leaves out thermal and zero-point expansion."]}, "run_times": {"this_property": ["Our DFT code, r²SCAN+rVV10 single point with Bader charges (72 atoms, 60 k-points): 1.8 min on 16 vCPUs (Intel Xeon)."]}}